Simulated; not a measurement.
{"formula": "MgV4O10", "space_group": "P-1", "property": "magnetic ordering temperature, exchange couplings and magnons", "method": {"name": "r²SCAN+U (U = 1 eV on V) fit to collinear orders' energies, with a classical Monte Carlo", "program": "The DFT code and UppASD 6.0.2", "known_error": "On oxides and fluorides with a U it was mostly too low, and came within a quarter of the measured ordering temperature for 7 of 9 in our first test but only 1 of 11 in a second, where it gave 0.1 to 2 times the measured one, and it was far too high for a ferromagnetic iodide."}, "notes": ["These values belong to the calculated collinear order, which may well not be the real one, and another order would have others.", "The couplings are from the energies of collinear orders, with the relaxed crystal held. 22 runs were made, in cells of up to 30 atoms. The k-meshes have 24 to 48 points.", "The model leaves out anisotropy, which can hold a collinear order against a small gain.", "The Curie–Weiss temperature is much rougher than an ordering temperature, and can have the wrong sign where couplings compete.", "A coupling's neighbours are the number of such pairs that an atom of its first site has, on average.", "With the same couplings, quantum spins S would have mean-field and Curie–Weiss temperatures (S + 1)/S times as large as these classical ones.", "With a U the couplings and magnons may still be too strong. Classical spins order too low, which can hide that in the temperature.", "An element's sites are numbered as they come in the structure.", "The remaining notes are on the crystal's structure and ground state.", "r²SCAN+U can choose the wrong magnetic order, or give one to a crystal that really has none.", "A U can give moments to a compound with one d electron that really has none, as it does the metal SrVO₃, and VO₂, whose ions really pair."], "caution": "Some of these results are doubtful; see the notes after them.", "values": {"curie_temperature_K": null, "mean_field_temperature_K": null, "curie_weiss_temperature_K": 26, "model_keeps_the_order": false, "magnon_bandwidth_meV": null, "mean_spins_with_what_they_induce_μB": {"V1": 1.0}, "chief_couplings": [{"pair": "V1–V1", "distance_Å": 3.09, "neighbours": 1, "J_meV": 5.07}, {"pair": "V1–V1", "distance_Å": 4.92, "neighbours": 1, "J_meV": -0.88}, {"pair": "V1–V1", "distance_Å": 4.97, "neighbours": 2, "J_meV": 0.01}, {"pair": "V1–V1", "distance_Å": 5.45, "neighbours": 1, "J_meV": 0.36}, {"pair": "V1–V1", "distance_Å": 5.53, "neighbours": 1, "J_meV": 1.23}, {"pair": "V1–V1", "distance_Å": 6.42, "neighbours": 1, "J_meV": 0.02}, {"pair": "V1–V1", "distance_Å": 6.51, "neighbours": 2, "J_meV": 0.2}, {"pair": "V1–V1", "distance_Å": 6.55, "neighbours": 2, "J_meV": 0.2}, {"pair": "V1–V1", "distance_Å": 6.75, "neighbours": 1, "J_meV": 0.03}]}, "structure": {"cell": {"a": 4.971, "b": 6.514, "c": 6.553, "alpha": 79.54, "beta": 91.04, "gamma": 89.53}, "sites": [["Mg", "1a", 0, 0, 0], ["V", "2i", 0.422, 0.6943, 0.8363], ["V", "2i", 0.4422, 0.1993, 0.7034], ["O", "2i", 0.1085, 0.743, 0.8721], ["O", "2i", 0.1184, 0.161, 0.7216], ["O", "2i", 0.3962, 0.0352, 0.1776], ["O", "2i", 0.471, 0.7198, 0.5456], ["O", "2i", 0.4904, 0.3952, 0.8625]], "relaxed_in": "r²SCAN+U (U = 1 eV on V)", "starting_structure": "a calculated one from the Materials Project"}, "ground_state": {"method": "r²SCAN+U", "program": "dft", "energy_above_hull_meV_per_atom": 74, "magnetic_order": "ferromagnetic", "kind_of_order_is_decided_in_this_method": false}, "notes_on_the_results": {"notes": ["They are fitted to E = −Σ J e·e over pairs of unit vectors, so a positive J favours parallel spins. There are 11 couplings, out to 6.9 Å, which take in those of longer bonds. Of the couplings, 2 are too small to tell from none, and taken as none. The fit has no separate term for one bond within that reach, at 6.43 Å, so its coupling is either missing or taken in by others. The fit misses the energies by 0.01 meV per spin, where those energies span 6.9 meV per spin.", "All of one atom's couplings add up to: V1 +6.64 meV.", "Cooled in UppASD, the model ends in a spiral or canted state, 0.11 meV per spin below this order. That gain is 3.3% of the cooled state's energy. In that state the V1–V1 pairs at 4.92 Å that are parallel in this order have a mean cosine of −0.77, and the V1–V1 pairs at 6.51 Å that are parallel in this order have a mean cosine of −0.71.", "In a classical Monte Carlo (UppASD) the cooled state orders at 3.7 K, against 26 K in mean field. Since that state isn't the collinear order that was calculated, neither of its temperatures is given as a value. In one direction the order has next to no stiffness, so the Monte Carlo's figure depends much on the shape of the sample that was simulated, and isn't given as a value.", "The remaining notes are on the crystal's structure and ground state.", "Another structure of this formula, one from the Materials Project in space group P-1 too but with its atoms arranged differently, lies 54 meV per atom below the crystal.", "The magnetic order is undecided, since the lowest states are too close to rank with confidence.", "The gap depends on the order: in r²SCAN+U and on the same k-points, another state, with opposed spins and no net moment, has a gap that is 0.17 eV wider."]}, "run_times": {"this_property": ["r²SCAN+U single point, 2 runs (15 atoms, 48 k-points, spin-polarised): 22 to 39 s each on 4 vCPUs (AMD EPYC).", "r²SCAN+U single point, 20 runs (30 atoms, spin-polarised): from 13 s (24 k-points) to 23 s (3×3×3 k-mesh) on 16 vCPUs (AMD EPYC), summing to 5.3 min.", "UppASD, classical Heisenberg Monte Carlo temperature scan with the model's ground state (2 spins and 12 couplings per cell, supercells of some thousands of spins): 46 s on 16 vCPUs (AMD EPYC).", "Together these used 1.7 vCPU-hours."]}}